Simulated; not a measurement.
{"formula": "Ag3AsSe4", "space_group": "Pmn2_1", "property": "point defect", "of": {"defect": "Cr on As's site"}, "method": {"name": "DD-RSH-CAM supercell at one k-point, with the atoms held where r²SCAN+rVV10 left them after a search in PBEsol, and corrected for its size", "program": "VASP 6.6.1, with our DFT code for the band gap and the permittivities, and pydefect 0.10.1 for the correction", "known_error": "Only four levels of V to Ni in semiconductors were checked, which were 0.5 eV from measured ones on average and up to 1.2."}, "notes": ["VASP then ran DD-RSH-CAM on three of the defect's structures and on the perfect cell, with the atoms held. Those are the states that were stable in r²SCAN or might become so, with any other spin that lay lowest in PBEsol but that neither of the two could hold, and the hybrid hasn't tested any other charge. The valence-band top is the perfect cell's highest level, moved by r²SCAN's step from its k-point to the true top, and the gap of 1.1 eV is DD-RSH-CAM's by our DFT code. DD-RSH-CAM's share of exact exchange falls from 100% at short range to 9% at long range, which is the inverse of the crystal's electronic permittivity, and is half way between at 0.4 Å.", "Only the nearest neighbours are listed, so longer bonds may be left out.", "The remaining notes are on the crystal's structure and ground state.", "r²SCAN+rVV10 puts Cu's and Ag's filled d levels too high, so such a compound's gap is typically 0.6 to 1.1 eV too narrow, and can close."], "caution": "Some of these results are doubtful; see the notes after them.", "structure": {"cell": {"a": 7.97, "b": 7.409, "c": 6.664}, "sites": [["Ag", "2a", 0, 0.1627, 0], ["Ag", "4b", 0.2001, 0.2792, 0.3701], ["As", "2a", 0, 0.7996, 0.3993], ["Se", "2a", 0, 0.0755, 0.5756], ["Se", "2a", 0, 0.8132, 0.0466], ["Se", "4b", 0.2354, 0.6292, 0.4978]], "relaxed_in": "r²SCAN+rVV10", "starting_structure": "a guess, made by putting other elements into another crystal's structure, and relaxing or resizing it with learned potentials"}, "values": {"host_band_gap_eV": 1.09, "stable_charges": null, "transition_levels": [{"charges": "0/-1", "above_valence_band_eV": null, "below_conduction_band_eV": null}]}, "ground_state": {"method": "r²SCAN+rVV10", "program": "our DFT code", "energy_above_hull_meV_per_atom": 39, "magnetic_order": "none"}, "notes_on_the_results": {"notes": ["Those differ slightly, which adds to the error of any difference between the runs, and can by itself fail a check.", "Charges from +1 to −1 were calculated, in a supercell of 48 atoms whose images lie 10.0 Å apart. There, at one mean-value k-point, away from Γ, VASP relaxed 18 defect structures with PBEsol, and then, with r²SCAN+rVV10, the best at each charge that the defect held. A relaxation stops, often at its first step in the second functional, once it is predicted to gain under 4 meV more in the first or 8 meV in the second, and that gain is counted. One that runs out of steps may have up to 50 meV left. The size correction (after Kumagai and Oba) uses a static permittivity of 11.7 to 12.9 by axis, from our DFT code's perturbation theory with r²SCAN. That functional gives this crystal a direct gap of only 0.43 eV, so the permittivity is a rough one, from a coarse k-mesh that avoids the points of high symmetry.", "As the Fermi level rises through the gap, the defect's charge seems to go from 0 to −1. (0/−1) isn't settled, and came out 0.27 eV above the valence-band top and 0.82 eV below the conduction-band bottom. No positive state was found to be stable in the gap.", "Counting from the valence-band top, the study from r²SCAN+rVV10's energies, in HSE06's gap of 0.9 eV, has (+1/0) at 0.05 eV; (0/−1) at 0.52 eV. That puts (+1/0) 0.88 eV and (0/−1) 0.40 eV below HSE06's conduction-band bottom.", "At a charge of 0, with one unpaired electron and 63% of the atoms' spin on one Cr, it has 4 Se at 2.29 to 2.32 Å, where As had 4 Se at 2.35 Å. At a charge of −1, with two unpaired electrons and 76% of the atoms' spin on one Cr, it has 4 Se at 2.34 Å, where As had 4 Se at 2.35 Å.", "At a charge of 0, DD-RSH-CAM leaves a force of 1.0 eV/Å, net of any in the perfect cell, on an atom, so that state might gain up to some tenths of an eV by relaxing.", "Where Cr has a partly filled d or f shell, its levels are less sure, since its structures and spins come from semilocal functionals, and a hybrid too can misplace such a shell. At a charge of 0 the host's own atoms have taken moments in the hybrid, which the runs without spin lack. That can make it far too stable, so these levels and energies can't be trusted.", "The remaining notes are on the crystal's structure and ground state.", "An estimate puts this formula's other structure higher. It rests on a stored DFT result in our DFT code's r²SCAN, shifted by a fit to the scale of our DFT code's r²SCAN+rVV10. Only the shift depends on a structure that a learned potential relaxed."]}, "run_times": {"this_property": ["Our DFT code, r²SCAN DFPT permittivity and Born charges with their ground state (16 atoms, 120 k-points, further k-points of its own for the field's response): 3.4 min on 16 vCPUs (AMD EPYC).", "Our DFT code, RPA@r²SCAN dielectric matrix at one q-point with its ground state (16 atoms, 2 k-points, 1,641 empty bands, 150 eV screening cutoff): 59 s on 16 vCPUs (AMD EPYC).", "Our DFT code, DD-RSH-CAM single point (16 atoms, 54 k-points): 6.8 min on 16 vCPUs (AMD EPYC).", "Our DFT code, DD-RSH-CAM's screened stand-in single point with band energies (16 atoms, 54 k-points, bands at 2 k-points): 7.4 min on 16 vCPUs (AMD EPYC).", "Our DFT code, r²SCAN single point, 2 runs (16 atoms): 28 s (36 k-points) and 65 s (120 k-points) on 4 vCPUs (AMD EPYC).", "Our DFT code, r²SCAN single point with band energies (16 atoms, 72 k-points, bands at 94 k-points): 37 s on 16 vCPUs (AMD EPYC).", "Our DFT code, r²SCAN single point with band energies (16 atoms, 72 k-points, bands at 11 k-points): 51 s on 4 vCPUs (AMD EPYC).", "Our DFT code, HSE06 single point with band energies (16 atoms, 54 k-points, bands at 2 k-points): 5.8 min on 16 vCPUs (AMD EPYC).", "Our DFT code, HSE06 single point (16 atoms, 54 k-points): 5.5 min on 16 vCPUs (AMD EPYC).", "Our DFT code, r²SCAN single point with band energies (16 atoms, 54 k-points, bands at 4 k-points): 28 s on 4 vCPUs (AMD EPYC).", "Our DFT code, r²SCAN DFPT permittivity and Born charges with their ground state (16 atoms, 36 k-points): 11 min on 16 vCPUs (AMD EPYC).", "Our DFT code, r²SCAN DFPT Γ-point phonons with their ground state (16 atoms, 36 k-points): 92 min on 16 vCPUs (AMD EPYC).", "pydefect, finite-size charge corrections, 17 runs: 2 to 3 s each on 4 vCPUs (AMD EPYC), summing to 36 s.", "Its runs, timed or not, include those on the perfect crystal, and the semilocal search for the defect's structures."]}}